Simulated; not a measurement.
{"formula": "Al2VO(BO3)2", "space_group": "R32", "property": "piezoelectric response", "method": {"name": "r²SCAN+U (U = 1 eV on V), from the Berry phases and stresses of strained cells, the Born charges and the vibrations at Γ, at 0 K, with those charges from Berry phases, and with the electronic permittivity in HSE06, in its magnetic order and averaged over that order's domains", "program": "dft", "known_error": "In our tests of r²SCAN on three crystals like wurtzite, d₃₃ was 2 to 20% from the measured one, and a soft crystal's coefficients, or those whose electrons' and atoms' parts largely cancel, can be much further off; none of those tests was on a magnet."}, "notes": ["Perturbation theory here doesn't take r²SCAN with spin, so the electronic permittivity, on which k² and g rest in part, is HSE06's. In our tests HSE06's electronic permittivity was 5% below the measured one in MnO, and 7 to 25% below PBEsol+U's in four oxides.", "The coefficients are the independent ones of one structural domain, in Voigt's notation, with x along a and y in the plane of a and b. e is for a held strain, and d for a free crystal. Both change sign in the inverted crystal.", "The remaining notes are on the crystal's structure and ground state.", "In our tests on oxides, the gap in r²SCAN with a U missed measured ones by 0.5 eV on average, and was about as often too wide as too narrow.", "r²SCAN+U can choose the wrong magnetic order, or give one to a crystal that really has none."], "structure": {"cell": {"a": 4.676, "c": 22.91}, "sites": [["Al", "6c", 0, 0, 0.4269], ["V", "3a", 0, 0, 0], ["B", "6c", 0, 0, 0.2704], ["O", "3b", 0, 0, 0.5], ["O", "18f", 0.0063, 0.7102, 0.2713]], "relaxed_in": "r²SCAN+U (U = 1 eV on V)", "starting_structure": "a calculated one from the Open Quantum Materials Database"}, "values": {"largest_longitudinal_e_C_per_m2": 0.18, "largest_longitudinal_d_pC_per_N": 1.2, "largest_shear_d_pC_per_N": 2.5, "size_of_hydrostatic_d_pC_per_N": 0.0, "largest_longitudinal_g_mV_m_per_N": 24.6, "largest_thickness_coupling_k2_percent": 0.3, "largest_shear_thickness_coupling_k2_percent": 0.9, "largest_clamped_film_e31f_C_per_m2": 0.24, "largest_harvesting_figure_GPa": 1.2, "e_C_per_m2": {"e11": -0.18, "e14": -0.01}, "d_pC_per_N": {"d11": -1.2, "d14": 0.6}, "elastic_constants_GPa": {"C11": 230, "C12": 75.9, "C13": 64.8, "C33": 203, "C44": 22.9, "C14": 9.9}}, "ground_state": {"method": "r²SCAN+U", "program": "dft", "energy_above_hull_meV_per_atom": 89, "magnetic_order": "antiferromagnetic"}, "notes_on_the_results": {"notes": ["The longitudinal e is largest in size along a, at −0.18 C/m². Of that, +0.36 comes from the electrons with the atoms held, and −0.54 from the atoms' shifts, to which the vibration at 1285 cm⁻¹ (73% B and 27% O, by kinetic energy) gives −0.32.", "A plate's most nearly longitudinal thickness vibration has a coupling k² of up to 0.3%, with the plate's normal along a. Along it, the static permittivity with the cell held is 5.5, and the stiffness against stretching is 230 GPa. A shear thickness vibration's k² is up to 0.9%, with the normal along (x, y, z) = (0.00, −1.00, 0.07). Its motion is along (x, y, z) = (1.00, 0.00, 0.00), with an e of 0.18 C/m² in size and a stiffness at zero field of 75.5 GPa. The static permittivity along that normal is 5.5.", "In a film that its substrate holds in the plane, the transverse coefficient e₃₁,f, which is the charge on its faces for a stretch in the plane, is up to 0.24 C/m² in size, with the film's normal along a. With that normal, e₃₁,f is +0.24 C/m² for a stretch along (x, y, z) = (0.00, 1.00, −0.01), against +0.05 for one across that. Of the +0.24, −0.48 comes from the electrons with the atoms held, and +0.72 from the atoms' shifts, to which the vibration at 1285 cm⁻¹ (73% B and 27% O, by kinetic energy) gives +0.43. The harvesting figure e₃₁,f²/ε is up to 1.2 GPa, with the normal along a, where the film's relative permittivity is 5.5.", "In size, the largest longitudinal d is 1.2 pC/N, along a. The largest voltage coefficient g of a plate with electrodes on its faces, which is d over the free crystal's permittivity, both along its normal, is 24.6 mV m/N, along a. The largest shear coefficient of any cut is 2.5 pC/N in size, with the field along (x, y, z) = (0.00, −0.99, 0.12), and the shear in a plane that contains the field. The crystal isn't polar, so an equal pressure on all sides gives no polarisation.", "For comparison, the crystal was relaxed again and calculated wholly in PBEsol, with a U of 2.4 eV on V. Its volume there is 0.2% smaller. Its gap on the k-mesh is then 2.50 eV. That gives a largest longitudinal e of 0.20 C/m² and d of 1.4 pC/N. That relaxation, and any run in PBEsol with phonons or Berry phases, count in this record's times, but not in its values."]}, "run_times": {"this_property": ["r²SCAN+U finite-difference Γ-point phonons with their ground state (24 atoms, 60 k-points, spin-polarised): 13 min on 16 vCPUs (Intel Xeon).", "r²SCAN+U single point with Berry-phase polarisation, 46 runs (24 atoms, spin-polarised): from 12 s (108 k-points) to 97 s (144 k-points) on 16 vCPUs, summing to 35 min.", "HSE06 single point (24 atoms, 16 k-points, spin-polarised): 26 s on 16 vCPUs (Intel Xeon).", "HSE06 DFPT permittivity and Born charges with their ground state (24 atoms, 16 k-points, further k-points of its own for the field's response, spin-polarised): 5.1 min on 32 vCPUs (Intel Xeon).", "PBEsol+U single point (24 atoms, 36 k-points, spin-polarised): 24 s on 4 vCPUs (Intel Xeon).", "PBEsol+U single point (24 atoms, 128 k-points, spin-polarised): 33 s on 16 vCPUs (Intel Xeon).", "PBEsol+U relaxation (24 atoms, 36 k-points, spin-polarised, 6 steps): 13 s on 16 vCPUs (AMD EPYC).", "PBEsol+U single point with band energies, 2 runs (24 atoms, 128 k-points, spin-polarised): 14 s (bands at 21 k-points) and 37 s (bands at 85 k-points) on 16 vCPUs.", "PBEsol+U DFPT Γ-point phonons, permittivity and Born charges with their ground state (24 atoms, 60 k-points, further k-points of its own for the field's response, spin-polarised): 1.9 min on 16 vCPUs (Intel Xeon).", "PBEsol+U single point with Berry-phase polarisation, 9 runs (24 atoms, 108 k-points, spin-polarised): 8 to 28 s each on 16 vCPUs, summing to 2.0 min.", "Together these used 17 vCPU-hours."]}}